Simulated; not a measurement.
{"property": "binding energies and charge levels of a defect pair", "host": "zinc-blende AlAs", "formula": "AlAs", "space_group": "F-43m", "defect": "O on a site of As next to a vacancy of Al", "symbol": "O_As–v_Al", "method": "The defects' values and the gaps are calculated by DFT, and not measured. The main ones are the hybrid HSE06's, with r²SCAN's beside them where those were obtained. The program is the DFT code (and for some runs version 0.2.0), a plane-wave PAW code, at 420 eV, with one mean-value k-point in each supercell. In every functional the cell is held at r²SCAN's lattice, and the host's sites and the distances between them are r²SCAN's. At each charge r²SCAN relaxed many starts in the small cell (sites, bonds made or broken, spins and random moves), and the best of those in the main cell. HSE06 then relaxed the best few at the charges that might be stable, with further starts where a carrier might settle on one atom. In the main cell the lowest states' energies add r²SCAN's change from that k-point to a 2×2×2 mesh. Charged cells have Kumagai and Oba's correction (Phys. Rev. B 89, 195205), by our own code, with the static permittivity. Band edges are the perfect crystal's in the same functional, a hybrid's from a coarse mesh plus r²SCAN's change to a fine one, and they aren't shifted to the measured gap. As a check of the size, r²SCAN's lowest structures were relaxed again in the large cell. There is no spin–orbit coupling, dispersion term or vibrational energy. Each run's spin is collinear and fixed. Open shells with no net spin were tried only on dangling bonds in a covalent crystal, or where some moments had turned over by themselves. Holes on separate anions were mostly tried only with parallel spins, so their net spin is undecided.", "known_error": "Against 60 measured levels of pairs, most of them in Si and none a deep one in an oxide, this method's HSE06 missed by 0.09 eV on average and by at most 0.42, so close levels or spins may be in the wrong order, and 14 of the 60 came out metastable or at or beyond a band's edge. Against 18 measured binding energies HSE06 missed by 0.21 eV on average and by at most 0.74, nearly always binding too strongly. Other functionals' values weren't checked against measurements. Levels in wide-gap oxides and nitrides are probably less sure, since they move with the share of exact exchange. The large cell moved about 95% of r²SCAN's levels and bindings by 0.09 eV or less, though it tends to move a layered host's further. Searching 61 defects again, with three times the random moves, found a lower state in HSE06 for 5 of them, by 0.2 to 0.5 eV, and at 7 of 183 stable charges.", "definitions": "The two parts are nearest neighbours of their kinds of site, and an interstitial lies beside its partner or on an atom beside it. A binding energy is the separate parts' energy less the pair's, so it's positive where they attract. At a fixed charge the parts share it in the cheapest way that their counted states allow, which may leave a hole (h⁺) or an electron (e⁻) to the crystal. At a given Fermi level each has its own stable charge, and electrons come and go at that level. A neutral defect is the lowest of its neutral state and its charged ones with their carriers given to the crystal, at the band's edge or self-trapped. Each charge has the lowest sites, shape and spin that were found for it, so a level may join states on unlike sites. Levels are thermodynamic. Stable charges, structures and unlabelled values are HSE06's. A level at or just beyond an edge is of a localised state, and may lie inside the real gap, above all where HSE06's is too narrow. Another functional's values are for the same charges, from its own valence band, and may lie outside its own gap. They're left out where no such state was obtained in it, or its lowest isn't counted. A state isn't counted if a carrier has over 30% of its weight spread on the far half of the atoms, so shallow, hydrogen-like levels are missing, and such a donor or acceptor shows as charged across the gap. Nor is one in which the host breaks down at an extreme charge, by joining its anions with more holes than the parts bring or by further atoms leaving their sites, though most that have a milder charge's shape do count, as do most pairs with v_O at +2. Such states weren't searched in full. A state's energy is its cell's less the perfect cell's, with its electrons exchanged at the valence band's top and no reservoir for its atoms. Its nearest atoms are in Å from its middle. An atom's moment is the spin in its share of the cell, which can be a neighbour's dangling bond's. A small v is a vacancy.", "notes_with_values_in_HSE06_unless_they_name_another_method": ["Some of these results are doubtful; see the notes after them."], "band_gap_eV": {"HSE06": 2.09, "r2SCAN": 1.82}, "binding_energies": {"at_fixed_charge": [{"reaction": "O_As(+1) + v_Al(0) → O_As–v_Al(+1)", "binding_eV": {"HSE06": 1.42, "r2SCAN": 1.33}}, {"reaction": "O_As(+1) + v_Al(-1) → O_As–v_Al(0)", "binding_eV": {"HSE06": 2.01, "r2SCAN": 2.01, "r2SCAN_in_the_large_cell": 2.02}}, {"reaction": "O_As(+1) + v_Al(-2) → O_As–v_Al(-1)", "binding_eV": {"HSE06": 2.33, "r2SCAN": 2.32, "r2SCAN_in_the_large_cell": 2.33}}, {"reaction": "O_As(+1) + v_Al(-3) → O_As–v_Al(-2)", "binding_eV": {"HSE06": 2.64, "r2SCAN": 2.63, "r2SCAN_in_the_large_cell": 2.64}}], "by_fermi_level_in_HSE06": [{"fermi_level": "the valence band's top", "reaction": "O_As(+1) + v_Al(+1) + e⁻ → O_As–v_Al(+1)", "binding_eV": {"HSE06": 1.35}}, {"fermi_level": "mid-gap", "reaction": "O_As(+1) + v_Al(-1) + e⁻ → O_As–v_Al(-1)", "binding_eV": {"HSE06": 2.33}}, {"fermi_level": "the conduction band's bottom", "reaction": "O_As(-1) + v_Al(-3) → O_As–v_Al(-2) + 2 e⁻", "binding_eV": {"HSE06": 1.32}}], "between_neutral_defects_in_HSE06": {"binding_eV": {"HSE06": 2.69}, "with_their_carriers_in_the_crystal": []}, "further_apart_in_r2SCAN": {"charge": -2, "about": "Some pairings beyond nearest neighbours, on the nearest pair's kinds of site, each relaxed once at its spin, with no search. A negative energy means that it's bound more strongly.", "pairings": [{"sites_apart_Å": 4.71, "energy_above_the_nearest_pair_eV": {"r2SCAN": 1.57}}]}}, "stable_charges_in_HSE06": [1, 0, -1, -2], "charge_transition_levels": [{"transition": "(+1/0)", "above_valence_band_eV": {"HSE06": 0.16, "r2SCAN": -0.1}, "below_conduction_band_in_HSE06_eV": 1.93}, {"transition": "(0/-1)", "above_valence_band_eV": {"HSE06": 0.72, "r2SCAN": 0.56, "r2SCAN_in_the_large_cell": 0.56}, "below_conduction_band_in_HSE06_eV": 1.37}, {"transition": "(-1/-2)", "above_valence_band_eV": {"HSE06": 1.07, "r2SCAN": 0.89, "r2SCAN_in_the_large_cell": 0.89}, "below_conduction_band_in_HSE06_eV": 1.02}], "parts_alone": {"O_As": {"stable_charges_in_HSE06": [1, 0, -1], "charge_transition_levels": [{"transition": "(+1/0)", "above_valence_band_eV": {"HSE06": 1.42, "r2SCAN": 1.16, "r2SCAN_in_the_large_cell": 1.15}, "below_conduction_band_in_HSE06_eV": 0.67}, {"transition": "(0/-1)", "above_valence_band_eV": {"HSE06": 1.43, "r2SCAN": 1.27, "r2SCAN_in_the_large_cell": 1.27}, "below_conduction_band_in_HSE06_eV": 0.66}]}, "v_Al": {"stable_charges_in_HSE06": [1, 0, -1, -2, -3], "charge_transition_levels": [{"transition": "(+1/0)", "above_valence_band_eV": {"HSE06": 0.08, "r2SCAN": -0.07}, "below_conduction_band_in_HSE06_eV": 2.01}, {"transition": "(0/-1)", "above_valence_band_eV": {"HSE06": 0.74, "r2SCAN": 0.57, "r2SCAN_in_the_large_cell": 0.56}, "below_conduction_band_in_HSE06_eV": 1.35}, {"transition": "(-1/-2)", "above_valence_band_eV": {"HSE06": 1.05, "r2SCAN": 0.87, "r2SCAN_in_the_large_cell": 0.88}, "below_conduction_band_in_HSE06_eV": 1.04}, {"transition": "(-2/-3)", "above_valence_band_eV": {"HSE06": 1.38, "r2SCAN": 1.2, "r2SCAN_in_the_large_cell": 1.19}, "below_conduction_band_in_HSE06_eV": 0.72}]}}, "states": [{"method": "HSE06, with r²SCAN's change to the finer mesh in its energy", "charge": 2, "stable_for_fermi_levels_eV": null, "net_spin_μB": 0, "structure": "One O lies 0.64 Å from a 4-fold site of As, with 3 Al at 1.91 Å. A 4-fold site of Al is empty, 3.10 Å from the O.", "energy_eV": {"HSE06": 4831.982}, "of_which_Kumagai_Oba_correction_eV": 0.173}, {"method": "HSE06", "charge": 1, "stable_for_fermi_levels_eV": [0.0, 0.16], "net_spin_μB": 1, "structure": "One O lies 0.63 Å from a 4-fold site of As, with 3 Al at 1.91 Å. A 4-fold site of Al is empty, 3.09 Å from the O. Its largest moments, in μB, are 0.69 on As, 0.66 on As and -0.61 on As. With opposed moments it may be a broken-symmetry stand-in, in which case the true spin state and the gaps to other spins may differ.", "energy_eV": {"HSE06": 4831.428}, "of_which_Kumagai_Oba_correction_eV": 0.019, "nearest_atoms": ["O 0.89 -0.89 -0.89", "Al 1.81 0.52 -1.80", "Al -0.52 -1.80 -1.80", "Al 1.80 -1.80 0.52", "As -2.40 -0.53 2.41", "As 0.56 2.40 2.44", "As -2.45 2.42 -0.58"]}, {"method": "HSE06, with r²SCAN's change to the finer mesh in its energy", "charge": 0, "stable_for_fermi_levels_eV": [0.16, 0.72], "net_spin_μB": 2, "structure": "One O lies 0.63 Å from a 4-fold site of As, with 3 Al at 1.91 Å. A 4-fold site of Al is empty, 3.09 Å from the O. Its largest moments, in μB, are 0.46 on As, 0.45 on As and 0.45 on As.", "energy_eV": {"HSE06": 4831.587}, "of_which_Kumagai_Oba_correction_eV": 0, "nearest_atoms": ["O -0.89 0.89 -0.89", "Al -1.79 -0.53 -1.79", "Al 0.53 1.80 -1.80", "Al -1.80 1.80 0.53", "As 2.27 0.38 2.27", "As 2.27 -2.27 -0.39", "As -0.39 -2.28 2.28"], "next_state_found": {"method": "HSE06, with r²SCAN's change to the finer mesh in its energy", "higher_by_eV": {"HSE06": 0.06}, "net_spin_μB": 0, "structure": "One O lies 0.63 Å from a 4-fold site of As, with 3 Al at 1.91 to 1.92 Å. A 4-fold site of Al is empty, 3.09 Å from the O. Its largest moments, in μB, are 0.68 on As, -0.41 on As and -0.20 on As. With opposed moments it may be a broken-symmetry stand-in, in which case the true spin state and the gaps to other spins may differ."}}, {"method": "HSE06, with r²SCAN's change to the finer mesh in its energy", "charge": -1, "stable_for_fermi_levels_eV": [0.72, 1.07], "net_spin_μB": 1, "structure": "One O lies 0.62 Å from a 4-fold site of As, with 3 Al at 1.91 Å. A 4-fold site of Al is empty, 3.08 Å from the O. Its largest moments, in μB, are 0.59 on As.", "energy_eV": {"HSE06": 4832.311}, "of_which_Kumagai_Oba_correction_eV": 0.199, "nearest_atoms": ["O -0.89 0.89 -0.89", "Al -1.80 -0.54 -1.77", "Al 0.54 1.80 -1.77", "Al -1.78 1.78 0.55", "As 2.21 0.34 2.12", "As -0.34 -2.21 2.12", "As 2.35 -2.35 -0.49"], "next_state_found": {"method": "HSE06, with r²SCAN's change to the finer mesh in its energy", "higher_by_eV": {"HSE06": 0.04}, "net_spin_μB": 1, "structure": "One O lies 0.63 Å from a 4-fold site of As, with 3 Al at 1.91 Å. A 4-fold site of Al is empty, 3.08 Å from the O. Its largest moments, in μB, are 0.36 on As and 0.29 on As."}}, {"method": "HSE06, with r²SCAN's change to the finer mesh in its energy", "charge": -2, "stable_for_fermi_levels_eV": [1.07, 2.09], "net_spin_μB": 0, "structure": "One O lies 0.61 Å from a 4-fold site of As, with 3 Al at 1.91 Å. A 4-fold site of Al is empty, 3.07 Å from the O.", "energy_eV": {"HSE06": 4833.378}, "of_which_Kumagai_Oba_correction_eV": 0.612, "nearest_atoms": ["O -0.89 -0.89 0.88", "Al -1.77 -1.77 -0.55", "Al -1.77 0.56 1.77", "Al 0.56 -1.77 1.77", "As -0.37 2.17 -2.16", "As 2.17 2.17 0.37", "As 2.17 -0.37 -2.17"]}], "search": {"charges_tried": [-4, -3, -2, -1, 0, 1, 2, 3, 4], "r2SCAN_relaxations_in_the_small_cell": 404, "r2SCAN_relaxations_in_the_main_cell": 89, "HSE06_relaxations": 12}, "host_crystal": {"lattice": "relaxed in r²SCAN", "primitive_cell_Å": ["2.8390 -2.8390 0.0000", "-2.8390 0.0000 -2.8389", "2.8390 2.8390 0.0000"], "atoms_Å": ["Al 0.0000 0.0000 0.0000", "As 1.4195 -1.4195 -1.4195"], "static_permittivity_in_r2SCAN_xx_yy_zz": [10.2, 10.2, 10.2], "supercells": {"small": {"atoms": 64, "nearest_image_Å": 11.4}, "main": {"atoms": 216, "nearest_image_Å": 17.0, "matrix": [[-3, -6, -3], [-3, 0, 3], [-3, 0, -3]], "k_point": [0.23, -0.23, -0.25]}, "large": {"atoms": 512, "nearest_image_Å": 22.7}}}, "notes_on_the_results": {"notes_with_values_in_HSE06_unless_they_name_another_method": ["O_As–v_Al(0) has another spin within 0.1 eV, so its spin is undecided.", "v_Al(+1) is metastable: in r²SCAN the same atoms are 0.49 eV lower as another defect, which isn't counted and wasn't itself searched. There: One As lies on a 4-fold site of Al, with 3 As at 2.49 Å. A 4-fold site of As is empty, 2.35 Å from the As.", "v_Al(+1) has another spin within 0.1 eV, so its spin is undecided.", "v_Al(0) has another spin within 0.1 eV, so its spin is undecided.", "v_Al(-1) has another spin within 0.1 eV, so its spin is undecided.", "In r²SCAN, at some Fermi levels, the atoms of v_Al are lower as another defect of charge +3, which isn't counted. There: One As lies on a 4-fold site of Al, with 3 As at 2.49 Å. A 4-fold site of As is empty, 2.28 Å from the As."]}, "run_times": ["search of many r²SCAN relaxations, four at a time, in the small cell, 14 runs (63 to 64 atoms): 836 to 2,735 s each on 16 vCPUs (AMD EPYC, Intel Xeon).", "r²SCAN relaxation, in the main cell, 91 runs: 5 to 17 s each on one H100.", "HSE06 band edges, in the primitive cell (2 atoms): 7 s on 32 vCPUs (AMD EPYC).", "r²SCAN band edges, in the primitive cell, 2 runs (2 atoms): 5 to 24 s each on 32 vCPUs (AMD EPYC).", "HSE06 relaxation, in the main cell, 13 runs: 11 to 2,399 s each on one H100.", "r²SCAN single point, in the main cell on 2×2×2 k-points, 20 runs: 8 to 17 s each on one H100.", "r²SCAN single point, in the main cell, 7 runs: 4 to 7 s each on one H100.", "r²SCAN relaxation, in the large cell, 5 runs: 11 to 39 s each on one H100."]}